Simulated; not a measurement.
{"formula": "La3CTe", "space_group": "Pnma", "property": "electric field gradients and quadrupole couplings", "method": {"name": "r²SCAN+rVV10", "program": "dft", "known_error": "In our tests on 74 crystals, none a known magnet or with a U, 83 quadrupole couplings lay typically 10% from the measured ones, but small ones can be far off, and in four salts with nearly degenerate d orbitals Fe's Mössbauer splittings were mostly 1.6 to 3 times too large."}, "notes": ["The gradients are for atoms at rest. Vzz is the tensor's principal value of largest size. A coupling is the size of eQVzz/h, for the isotope's tabulated quadrupole moment Q (Stone, IAEA, INDC(NDS)-0833, 2021). A site's number counts its element's sites in the structure's order.", "Spin–orbit coupling is left out, which can move the gradients at and beside Te. In our tests it moved some heavy elements' by next to nothing, and Bi's in Bi₂Se₃ by over half.", "The gradients are those of the magnetic state, whose order, uneven filling of the orbitals or slight distortion can give a site a gradient or an asymmetry that the structure's symmetry forbids. Where it makes a site's atoms differ, the largest is given. An NQR line leaves out the hyperfine field of that order, which would split it.", "The remaining notes are on the crystal's structure and ground state.", "r²SCAN+rVV10 can give a metal moments that are too large, or that the real one lacks, and can choose the wrong order."], "caution": "Some of these results are doubtful; see the notes after them.", "structure": {"cell": {"a": 8.932, "b": 4.102, "c": 15.114}, "sites": [["La", "4c", 0.025, 0.25, 0.1004], ["La", "4c", 0.1803, 0.25, 0.5049], ["La", "4c", 0.2877, 0.25, 0.7977], ["C", "4c", 0.1645, 0.25, 0.9438], ["Te", "4c", 0.4212, 0.25, 0.1738]], "relaxed_in": "r²SCAN+rVV10", "starting_structure": "a calculated one from the Alexandria database"}, "values": {"sites": {"La1": {"Vzz_1e21_V_per_m2": 8.5, "asymmetry": 0.23, "Vzz_axis": "at 75° to its shortest bond (to C)", "isotope": "139La", "quadrupole_coupling_size_MHz": 42.3, "highest_NQR_line_MHz": 9.03}, "La2": {"Vzz_1e21_V_per_m2": 17.5, "asymmetry": 0.48, "Vzz_axis": "at 76° to its shortest bond (to C)", "isotope": "139La", "quadrupole_coupling_size_MHz": 87.3, "highest_NQR_line_MHz": 18.3}, "La3": {"Vzz_1e21_V_per_m2": -7.0, "asymmetry": 0.25, "Vzz_axis": "towards a neighbouring C", "isotope": "139La", "quadrupole_coupling_size_MHz": 34.9, "highest_NQR_line_MHz": 7.42}, "C": {"Vzz_1e21_V_per_m2": -0.78, "asymmetry": 0.56}, "Te": {"Vzz_1e21_V_per_m2": -9.41, "asymmetry": 0.62}}}, "ground_state": {"method": "r²SCAN+rVV10", "program": "dft", "energy_above_hull_meV_per_atom": 0, "magnetic_order": "ferromagnetic", "kind_of_order_is_decided_in_this_method": false}, "notes_on_the_results": {"notes": ["At C and Te, a coarser mesh of k-points may change the gradient by up to a quarter, or by 0.04 × 10²¹ V/m² where it is small."]}, "run_times": {"this_property": ["r²SCAN+rVV10 single point with electric field gradients, 2 runs (20 atoms, spin-polarised): 3.1 min (180 k-points) and 3.6 min (330 k-points) on 16 vCPUs (Intel Xeon)."]}}